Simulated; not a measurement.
{"formula": "Bi2Te3", "space_group": "R-3m", "property": "the elastic constants, and the bulk, shear and Young's moduli, in a hybrid", "method": {"name": "small strains in a hybrid, starting from the crystal as relaxed in PBE0", "program": "dft", "run_in": "PBE0", "as_run": ["The DFT code strained the relaxed crystal in PBE0. Its stresses are corrected for a coarse k-mesh by runs of r²SCAN."], "by_quantity": ["bulk modulus: PBE0, Hill's mean"], "in_general": "The crystal is strained slightly along each independent direction, in the hybrid that relaxed it and its own magnetic order. Each cell's atoms are relaxed on a coarse k-mesh, and r²SCAN's change of stress on a fine one corrects for that, except in a magnetic or correlated insulator, or where a strain nearly closes r²SCAN's gap. The moduli are Hill's means at 0 K. The DFT code relaxes the crystal and each strained cell's atoms, and gives the stresses. Our own scripts combine them and fit the constants."}, "notes": ["The DFT code strained the relaxed crystal in PBE0. Its stresses are corrected for a coarse k-mesh by runs of r²SCAN."], "caution": "Some of these results are doubtful; see the notes after them.", "structure": {"cell": {"a": 4.385, "c": 32.779}, "sites": [["Bi", "6c", 0, 0, 0.3957], ["Te", "3a", 0, 0, 0], ["Te", "6c", 0, 0, 0.2192]], "relaxed_in": "PBE0", "starting_structure": "a measured one from the Crystallography Open Database"}, "values": {"bulk_modulus_in_GPa": 17, "shear_modulus_in_GPa": 10, "Young's_modulus_in_GPa": 26}, "notes_on_the_results": {"notes": ["Elastic constants in GPa (atoms relaxed under strains of about 1%, x along a and y in the plane of a and b): C₁₁ = 60.4, C₁₂ = 16.5, C₁₃ = 8.0, C₃₃ = 13.2, C₄₄ = 5.2, C₁₄ = −2.8.", "A polycrystal, by Hill's mean: bulk modulus 17.3 GPa, shear modulus 10.4 GPa, Young's modulus 26.1 GPa, Poisson's ratio 0.25. The crystal is so anisotropic that the mean is only a rough guide, since Reuss's and Voigt's bounds put the bulk modulus between 12.5 and 22.1 GPa and the shear modulus between 7.6 and 13.3 GPa.", "Held at the hybrid's lattice and not its own, and with its atoms relaxed, r²SCAN gives a bulk modulus of 22.3 GPa and a shear modulus of 12.2 GPa."]}, "run_times": {"this_calculation": ["r²SCAN relaxation in a fixed cell for the elastic constants, 5 runs (5 atoms, 98 k-points): from 24 s (4 steps) to 56 s (6 steps) on 4 vCPUs (Intel Xeon), summing to 3.5 min.", "PBE0 relaxation in a fixed cell for the elastic constants, 4 runs (5 atoms, 49 k-points, 3 steps): 77 s to 1.9 min each on 16 vCPUs, summing to 6.8 min.", "r²SCAN single point for the elastic constants, 8 runs (5 atoms): from 3 s (49 k-points) to 6 s (98 k-points) on 4 vCPUs, summing to 33 s.", "Together these used 2.1 vCPU-hours."]}}